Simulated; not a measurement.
{"formula": "NpH3", "space_group": "Cmc2_1", "property": "orbital make-up of the electronic states", "method": {"name": "r²SCAN, with Löwdin's projections of the states", "program": "our DFT code", "known_error": "In our tests on 61 crystals, our DFT code and VASP agreed within 0.05 eV on a centre and 1 point on a share nine times in ten, but another choice of orbitals often changes a share by 10 to 60% of itself, and typically moves a centre by 0.1 eV, or by 0.3 for an early metal's d and 0.7 for a metal's p."}, "notes": ["Our DFT code projects the states on free atoms' orbitals, made orthogonal by Löwdin's method, and our own script averages over energy, so counts and shares are approximate.", "A shell's centre is the mean energy of the middle 80% of its filled states, over all its element's atoms, and its marks are the means around their 10% and 90% points. Its count includes its share of the bonds, so a formally empty shell has one too.", "Energies are from the valence-band top, and states are counted down to −12 eV, or −17 for Np 6d. A shell may have gaps between its marks, so its centre is a mean and needn't be a level. Weight in a distant band can pull a mark far out, and the centre too.", "In reality the 5f states of Np are much changed by spin–orbit coupling and by correlation, which are left out, so their figures are only a rough guide.", "The shares of the highest filled and the lowest empty state are means over any states that are degenerate with them. Those within 0.3 eV can differ, since a flatter band nearby can outweigh that state.", "The rest of the states lies in shells that aren't named, such as most elements' outer s, or in no orbital, as between the atoms. Most metals' empty p shells aren't projected on, so their neighbours' counts and shares take in part of that weight.", "The d shell of Np is wide enough to take in part of the neighbours' states, so its weight in the filled states can be too high.", "The remaining notes are on the crystal's structure and ground state.", "A partly filled 5f shell has several states in r²SCAN, and a calculation can end in one that is up to 0.1 eV per atom above the lowest, with another gap and another ranking of the magnetic orders. An order of the 5f electrons can distort a crystal far more here than it really does: in our tests it strained a cubic one by 3.5%.", "The ground state's moments on neptunium are the spins alone, without the orbital moments that spin–orbit coupling brings. The real moments on neptunium, and their order, may be quite different, or they may vanish.", "r²SCAN puts the filled 5f levels of neptunium too high and the empty ones too low, so the real gap may be much wider than r²SCAN's.", "The ground state's two gaps alone don't show whether spin–orbit coupling has inverted the bands.", "With spin–orbit coupling a gap in r²SCAN is usually too narrow, unless the bands are inverted, so it needn't be nearer the real one than the gap without.", "r²SCAN can choose the wrong magnetic order, or give one to a crystal that really has none."], "caution": "The crystal's structure or ground state is in some doubt; see the notes after the results.", "structure": {"cell": {"a": 11.281, "b": 6.524, "c": 6.725}, "sites": [["Np", "4a", 0, 0.1667, 0], ["Np", "8b", 0.166, 0.3347, 0.5002], ["H", "4a", 0, 0.1527, 0.3424], ["H", "4a", 0, 0.1954, 0.6574], ["H", "4a", 0, 0.4981, 0.9392], ["H", "8b", 0.1517, 0.3469, 0.1574], ["H", "8b", 0.1665, 0.0008, 0.5864], ["H", "8b", 0.1733, 0.3253, 0.8426]], "relaxed_in": "r²SCAN", "starting_structure": "a calculated one from the Materials Project"}, "values": {"filled_shells": {"Np 6d": {"electrons_per_atom": 2.0, "centre_eV": -3.91, "lower_mark_eV": -5.4, "upper_mark_eV": -2.0}, "Np 5f": {"electrons_per_atom": 4.2, "centre_eV": -0.36, "lower_mark_eV": -1.6, "upper_mark_eV": -0.1}, "H 1s": {"electrons_per_atom": 1.0, "centre_eV": -3.88, "lower_mark_eV": -5.8, "upper_mark_eV": -2.7}}, "shares_within_0.3_eV_of_the_valence_band_top_percent": {"Np 5f": 96, "Np 6d": 3, "H 1s": 1}, "shares_within_0.3_eV_of_the_conduction_band_bottom_percent": {"Np 6d": 63, "Np 5f": 30, "H 1s": 5, "the rest": 2}, "shares_of_the_highest_filled_state_percent": {"Np 5f": 95, "H 1s": 2, "Np 6d": 2}, "shares_of_the_lowest_empty_state_percent": {"Np 6d": 60, "Np 5f": 32, "H 1s": 6, "the rest": 2}, "other_spins_edge_below_the_valence_band_top_eV": 0.05, "other_spins_edge_above_the_conduction_band_bottom_eV": 0.03, "top_and_bottom_have_opposite_spins": false}, "ground_state": {"method": "r²SCAN", "program": "our DFT code", "energy_above_hull_meV_per_atom": 41, "magnetic_order": "ferrimagnetic", "kind_of_order_is_decided_in_this_method": false}, "notes_on_the_results": {"notes": ["The remaining notes are on the crystal's structure and ground state.", "The crystal's relaxation moved far from the starting structure.", "The crystal's structure is within 0.1 Å of space group P6_3cm.", "The crystal's relaxation began in space group P-3c1 with 24 atoms in the primitive cell, and didn't keep that symmetry.", "The crystal lies 41 meV per atom above another structure of this formula, one built by analogy with a form of UH₃, in space group Pm-3n.", "The magnetic order is undecided, since the order that was lowest in rougher runs has no final run on this structure.", "The pattern of the opposed spins is in doubt, since the order that was lowest in rougher runs seems to lack a change of structure by which the ground state gained."]}, "run_times": {"this_property": ["Our DFT code, r²SCAN single point with density of states (24 atoms, 5×5×5 k-mesh, 900-point k-mesh for the density of states, spin-polarised): 3.3 min on 16 vCPUs (AMD EPYC)."]}}